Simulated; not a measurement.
{"formula": "Th(NO3)2(OH)2·2H2O", "space_group": "C2/c", "property": "band gap under pressure", "method": {"name": "r²SCAN+rVV10, from cells of slightly less and more volume with the shape and atoms relaxed, at 0 K", "program": "dft", "known_error": "In our tests of r²SCAN on nine mostly stiff crystals without moments, the gap's dE/d ln V was on average 1.0 eV from the measured one and its dE/dP 7 meV per GPa, though a soft crystal's error per GPa can be many times that."}, "notes": ["Its molecules, chains or layers are only weakly bound to one another, so the modulus, and any slope per GPa, is rough.", "The slopes leave out spin–orbit coupling, which can change them.", "The remaining notes are on the crystal's structure and ground state.", "The gap in r²SCAN+rVV10 is typically 20 to 30% too narrow, by our tests."], "caution": "Some of these results are doubtful; see the notes after them.", "values": {"gap_slope_with_pressure_meV_per_GPa": null, "gap_slope_with_log_volume_eV": null, "least_direct_gap_slope_with_log_volume_eV": null, "hydrostatic_bulk_modulus_GPa": 38.5}, "structure": {"cell": {"a": 13.935, "b": 9.021, "c": 5.808, "beta": 102.33}, "sites": [["Th", "4e", 0, 0.1494, 0.25], ["N", "8f", 0.1689, 0.3697, 0.159], ["H", "8f", 0.0799, 0.3903, 0.6239], ["H", "8f", 0.1496, 0.0636, 0.9675], ["H", "8f", 0.1642, 0.274, 0.6594], ["O", "8f", 0.0784, 0.4013, 0.1364], ["O", "8f", 0.0862, 0.032, 0.9929], ["O", "8f", 0.0927, 0.2839, 0.6224], ["O", "8f", 0.1973, 0.247, 0.2516], ["O", "8f", 0.2245, 0.4569, 0.0914]], "relaxed_in": "r²SCAN+rVV10", "starting_structure": "a measured one from the Crystallography Open Database"}, "ground_state": {"method": "r²SCAN+rVV10", "program": "dft", "energy_above_hull_meV_per_atom": 0, "band_gap_eV": 4.14, "band_gap_with_spin_orbit_eV": 4.13, "magnetic_order": "none"}, "notes_on_the_results": {"notes": ["With 2% less and more volume (steps of 0.02 in ln V), and the shape and atoms relaxed, the pressure changes by +0.83 and −0.71 GPa, which is a bulk modulus of 38.5 GPa. Each 1% of volume changes a by 0.22%, b by 0.07% and c by 0.64%, and the angles too.", "The r²SCAN+rVV10 gap changes by −29 meV when squeezed and by +14 meV when stretched. Those make no single slope. The squeezed side alone gives a dE/d ln V of 1.47 eV and the stretched side 0.68, and neither counts as a result.", "The least direct gap changes by −34 meV when squeezed and by +23 meV when stretched. Those make no single slope. The squeezed side alone gives a dE/d ln V of 1.70 eV and the stretched side 1.15, and neither counts as a result."]}, "run_times": {"this_property": ["r²SCAN+rVV10 relaxation in a fixed cell, 9 runs (38 atoms, 112 k-points): from 16 s (1 step) to 40 s (7 steps) on 16 vCPUs (AMD EPYC), summing to 4.4 min.", "r²SCAN+rVV10 single point with band energies, 3 runs (38 atoms): from 9 s (30 k-points, bands at 48 k-points) to 10 s (32 k-points, bands at 34 k-points) on 16 vCPUs (AMD EPYC), summing to 29 s.", "Together these used 78 vCPU-minutes."]}}